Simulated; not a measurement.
{"formula": "PbZnO3", "space_group": "R3c", "property": "Bader charges", "method": {"name": "r²SCAN, with Bader's analysis of the density", "program": "our DFT code", "known_error": "In our tests on over 100 crystals, our DFT code's and VASP's mean charges of an element differed by 0.01 e in the median, and by about 0.3 e at most, in perchlorates, where our DFT code's match a calculation with all the electrons."}, "notes": ["A Bader charge is not an oxidation state: in a salt it's usually smaller, and in an alloy it also counts how the atoms share the space.", "Our own script averages the atoms' charges, and gives any maximum of the density on a bond between two like atoms of a non-metal or metalloid to those atoms.", "The values leave out spin–orbit coupling.", "The remaining notes are on the crystal's structure and ground state.", "The gap of an oxide of Zn, Cd, In or tetravalent Sn in r²SCAN is often half the real one."], "values": {"mean_charges_e": {"Pb": 2.12, "Zn": 1.36, "O": -1.16}, "mean_basin_volumes_Å3": {"Pb": 14.2, "Zn": 9.2, "O": 12.5}}, "structure": {"cell": {"a": 5.429, "c": 14.352}, "sites": [["Pb", "6a", 0, 0, 0], ["Zn", "6a", 0, 0, 0.218], ["O", "18b", 0.042, 0.3595, 0.2749]], "relaxed_in": "r²SCAN", "starting_structure": "a calculated one from the Materials Project"}, "ground_state": {"method": "r²SCAN", "program": "our DFT code", "energy_above_hull_meV_per_atom": 12, "magnetic_order": "none"}, "run_times": {"this_property": ["Our DFT code, r²SCAN single point with Bader charges (10 atoms, 7×7×7 k-mesh): 14 s on 4 vCPUs (AMD EPYC)."]}}